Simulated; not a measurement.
{"formula": "CoNi3", "space_group": "Pm-3m", "property": "electric field gradients and quadrupole couplings", "method": {"name": "r²SCAN", "program": "our DFT code", "known_error": "In our tests on 74 crystals, none a known magnet or with a U, 83 quadrupole couplings lay typically 10% from the measured ones, but small ones can be far off, and in four salts with nearly degenerate d orbitals Fe's Mössbauer splittings were mostly 1.6 to 3 times too large."}, "notes": ["The gradients are for atoms at rest. Vzz is the tensor's principal value of largest size. A coupling is the size of eQVzz/h, for the isotope's tabulated quadrupole moment Q (Stone, IAEA, INDC(NDS)-0833, 2021).", "The gradient at Ni is less sure than the known error says. In our repeats of gradients over 0.3 × 10²¹ V/m² that passed our other checks, our DFT code's and VASP's sizes differed by over a quarter at 17 of 48 sites of Ni and 12 of 44 of Ir, against 4% of all others.", "The gradients are those of the magnetic state, whose order, uneven filling of the orbitals or slight distortion can give a site a gradient or an asymmetry that the structure's symmetry forbids. Where it makes a site's atoms differ, the largest is given. An NQR line leaves out the hyperfine field of that order, which would split it.", "The remaining notes are on the crystal's structure and ground state.", "r²SCAN puts the magnetic metals Cr, Fe and Co too low in energy beside many of their compounds, so one that has been made can seem unstable, most of all where that element is among its competing phases.", "r²SCAN can give a metal moments that are too large, or that the real one lacks, and can choose the wrong order."], "structure": {"cell": {"a": 3.492}, "sites": [["Co", "1a", 0, 0, 0], ["Ni", "3c", 0, 0.5, 0.5]], "relaxed_in": "r²SCAN", "starting_structure": "a calculated one from the Materials Project"}, "values": {"sites": {"Co": {"Vzz_1e21_V_per_m2": 0.0}, "Ni": {"Vzz_1e21_V_per_m2": 1.44, "asymmetry": 0.0, "Vzz_axis": "along ⟨100⟩", "isotope": "61Ni", "quadrupole_coupling_size_MHz": 5.66, "highest_NQR_line_MHz": 2.83}}}, "ground_state": {"method": "r²SCAN", "program": "our DFT code", "energy_above_hull_meV_per_atom": 29, "magnetic_order": "ferromagnetic"}, "notes_on_the_results": {"notes": ["Among the atoms of Ni, Vzz lies along 3 different directions.", "The remaining notes are on the crystal's structure and ground state.", "Another structure of this formula, one built by analogy with a form of CoPt₃, in space group R-3m, lies 13 meV per atom below the crystal."]}, "run_times": {"this_property": ["Our DFT code, r²SCAN single point with electric field gradients (4 atoms, 24,334 k-points, spin-polarised): 46 s on 16 vCPUs (AMD EPYC).", "Our DFT code, r²SCAN single point with electric field gradients (4 atoms, 9,826 k-points, spin-polarised): 1.7 min on 4 vCPUs (Intel Xeon).", "Our DFT code, r²SCAN single point (4 atoms, 5,324 k-points, spin-polarised): 55 s on 4 vCPUs (Intel Xeon).", "Together these used 23 vCPU-minutes."]}}